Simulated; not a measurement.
{"material": "RhTe₂ on AlGaSb₂(001)", "family": "metallic compounds on III–V and II–VI semiconductors", "design": {"semiconductor": "AlGaSb2", "face": "(001)", "contact": "RhTe2"}, "name": "RhTe₂ on AlGaSb₂(001)", "semiconductor": "AlGaSb2", "semiconductor_face": "(001)", "contact": "RhTe2", "contact_structure": "relaxed from COD 1538719", "contact_space_group": "P-3m1", "spin": "none, so any magnetic order is left out", "terminating_element": null, "segregated_element": null, "method": "Periodic cells of alternating semiconductor and contact, each with two interfaces and its own orientation of the contact, which takes the strain. The learned potential PET-MAD chose each cell's endings and arrangement. Our DFT code then relaxed all but the semiconductor's middle in r²SCAN (PAW, 480 eV). A barrier joins r²SCAN's Fermi level to the bulk's HSE06 band edges through the electrostatic potential in that middle, with spin–orbit coupling in the valence edge. It and the interface energy are means of the cell's two interfaces. The interface energy is against the bulk semiconductor and the strained contact, whose strain energy is the learned potential's, at the chemical potentials given, which are in the middle of any range that is left free, and against the pure element for any added atoms. That with no reservoir has each cell at the potentials that favour it least, of those that the two crystals allow with the difference between the two mixed elements held as given. A relaxation has settled once its forces are under 0.12 eV/Å and the next step promises under 0.03 eV, or once they are under 0.35 eV/Å and two steps have gained under 0.03 eV.", "check_against_measurements": {"summary": "This method failed its comparison with measurements on such contacts. Against 47 published barriers of cleanly laid contacts on III–V crystals, nearly all pure metals and two on an antimony-covered face, it was 0.30 eV off (root mean square), and 0.19 eV too low on average. The difference between two contacts on one crystal was 0.22 eV off, which is worse than the 0.17 eV of predicting none, though the difference between two semiconductors under one metal did beat that. These compounds, the ordered alloys and interface energies are unchecked. So these values are this method's, and aren't known to be a real contact's.", "properties": {}}, "notes": ["every interface is clean and at 0 K; the search lets the outer 3 to 4 Å of each crystal mix, which for a reactive metal can take up most or all of the contact, as that may be only 11 Å thick", "the search is short and can miss the lowest arrangement, and the barriers have no image lowering or band bending", "the k-mesh is shifted to leave out the zone's centre, so states at a band's very edge aren't sampled; a negative barrier means that the Fermi level lies in the band, and its size is rough", "VASP supplied the band edges' small steps from the k-mesh to the true extrema, and the spin–orbit shift", "the two mixed elements' chemical potentials differ as the energies of formation of AlSb and GaSb do, or as nearly as the contact allows", "AlGaSb₂ is an ordered crystal, which stands for the alloy with equal parts", "a parent compound's calculated gap is 0.2 to 0.4 eV too narrow, so this crystal's is probably narrower than the real alloy's"], "caution": "Some of these results are doubtful; see the notes after them.", "electron_barrier_eV": 0.56, "hole_barrier_eV": 0.29, "hse06_band_gap_eV": 0.85, "interface_energy_J_per_m2": 0.42, "interface_energy_with_no_reservoir_J_per_m2": 0.59, "values_are": "means over the cells", "cells_without_a_result": 0, "barrier_standard_error_eV": 0.1, "barrier_standard_error_is": "from the 0.14 eV by which such a contact's cells usually scatter", "chemical_potentials_against_the_elements_eV": {"Al": -0.3, "Ga": -0.23, "Sb": -0.23, "Rh": -0.65, "Te": -0.33}, "cells": [{"contact_face": "(01-11)", "contact_strains_percent": [4.3, -5.1], "area_angstrom2": 76.0, "formula": "Al20Ga16Rh15Sb32Te30", "electron_barrier_eV": 0.59, "hole_barrier_eV": 0.26, "interface_energy_J_per_m2": 0.39, "k_mesh": [4, 4, 1], "largest_force_eV_per_angstrom": 0.108, "relaxation_settled": true, "thickest_mixed_layer_angstrom": 0.0, "contact_atoms": 45, "contact_atoms_over_3.6_angstrom_from_the_semiconductors": 27, "structure_from_the_learned_potential": {"lattice_angstrom": [[8.716, 0.0, 0.0], [0.0, 8.716, 0.0], [-3.074, -0.162, 40.133]], "species": ["Rh", "Rh", "Rh", "Te", "Te", "Te", "Te", "Te", "Te", "Te", "Te", "Te", "Rh", "Rh", "Rh", "Al", "Al", "Al", "Al", "Sb", "Sb", "Sb", "Sb", "Ga", "Ga", "Ga", "Ga", "Sb", "Sb", "Sb", "Sb", "Al", "Al", "Al", "Al", "Sb", "Sb", "Sb", "Sb", "Ga", "Ga", "Ga", "Ga", "Sb", "Sb", "Sb", "Sb", "Al", "Al", "Al", "Al", "Sb", "Sb", "Sb", "Sb", "Ga", "Ga", "Ga", "Ga", "Sb", "Sb", "Sb", "Sb", "Al", "Al", "Al", "Al", "Sb", "Sb", "Sb", "Sb", "Ga", "Ga", "Ga", "Ga", "Sb", "Sb", "Sb", "Sb", "Al", "Al", "Al", "Al", "Rh", "Rh", "Rh", "Te", "Te", "Te", "Te", "Te", "Te", "Te", "Te", "Te", "Rh", "Rh", "Rh", "Te", "Te", "Te", "Te", "Te", "Te", "Rh", "Rh", "Rh", "Te", "Te", "Te", "Te", "Te", "Te"], "cartesian_positions_angstrom": [[8.187, 4.569, -15.508], [2.409, 1.701, -15.54], [5.319, 7.527, -15.509], [2.117, 4.338, -15.263], [5.066, 1.447, -15.258], [7.912, 7.188, -15.152], [8.329, 4.531, -12.848], [4.82, 4.222, -12.708], [2.51, 1.668, -12.856], [1.887, 7.114, -12.672], [5.274, 7.664, -12.838], [7.784, 1.078, -12.558], [2.22, 4.387, -12.517], [5.16, 1.589, -12.567], [7.904, 7.131, -12.443], [6.418, 5.753, -10.901], [6.624, 2.908, -10.841], [2.151, 2.958, -10.496], [2.233, 5.857, -10.443], [4.43, 2.133, -9.334], [8.624, 6.555, -9.334], [8.67, 2.293, -9.174], [4.452, 6.454, -9.17], [-0.009, 0.014, -7.742], [-0.028, 4.439, -7.65], [4.365, -0.012, -7.719], [4.385, 4.281, -7.676], [6.537, 8.716, -6.152], [6.537, 4.358, -6.152], [2.179, 0.0, -6.152], [2.179, 4.358, -6.152], [6.537, 6.537, -4.608], [6.537, 2.179, -4.608], [2.179, 6.537, -4.608], [2.179, 2.179, -4.608], [8.716, 6.537, -3.064], [0.0, 2.179, -3.064], [4.358, 6.537, -3.064], [4.358, 2.179, -3.064], [0.0, 0.0, -1.532], [0.0, 4.358, -1.532], [4.358, 0.0, -1.532], [4.358, 4.358, -1.532], [6.537, 8.716, 0.0], [6.537, 4.358, 0.0], [2.179, 0.0, 0.0], [2.179, 4.358, 0.0], [6.537, 6.537, 1.544], [6.537, 2.179, 1.544], [2.179, 6.537, 1.544], [2.179, 2.179, 1.544], [8.716, 6.537, 3.088], [0.0, 2.179, 3.088], [4.358, 6.537, 3.088], [4.358, 2.179, 3.088], [0.0, 0.0, 4.62], [0.0, 4.358, 4.62], [4.358, 0.0, 4.62], [4.358, 4.358, 4.62], [6.537, 8.716, 6.152], [6.537, 4.358, 6.152], [2.179, 0.0, 6.152], [2.179, 4.358, 6.152], [6.501, 6.541, 7.68], [6.519, 2.174, 7.703], [2.213, 6.533, 7.672], [2.184, 2.184, 7.709], [0.005, 6.549, 9.126], [-0.011, 2.164, 9.228], [4.35, 6.521, 9.275], [4.356, 2.186, 9.304], [0.067, 8.657, 10.724], [8.644, 4.412, 10.665], [4.369, 8.698, 10.83], [4.339, 4.367, 10.881], [6.63, 8.613, 12.26], [2.032, 4.401, 12.264], [2.198, 8.638, 12.403], [6.562, 4.456, 12.398], [7.226, 2.125, 13.526], [1.389, 2.192, 13.594], [1.472, 6.457, 13.939], [7.292, 6.636, 14.005], [5.924, 5.155, 15.568], [2.766, 7.901, 15.701], [8.68, 2.116, 15.616], [3.264, 5.276, 15.671], [5.402, 7.788, 15.944], [5.95, 2.456, 15.75], [2.678, 1.832, 15.967], [0.131, 8.232, 15.788], [8.53, 4.728, 15.944], [5.879, 5.154, 18.267], [2.901, 8.005, 18.387], [0.013, 2.232, 18.364], [5.538, 7.75, 18.609], [2.649, 1.944, 18.656], [8.496, 4.878, 18.604], [8.178, 7.509, 18.948], [2.411, 4.589, 18.959], [5.289, 1.666, 19.022], [8.529, 4.923, 21.258], [2.709, 2.01, 21.292], [5.62, 7.802, 21.278], [8.267, 7.566, 21.593], [2.449, 4.647, 21.606], [5.344, 1.721, 21.647], [7.988, 1.482, 21.962], [2.188, 7.286, 21.95], [5.083, 4.368, 21.969], [8.33, 7.618, 24.216], [2.487, 4.727, 24.261], [5.406, 1.772, 24.296]]}, "structure_relaxed_in_r2scan": {"lattice_angstrom": [[8.716, 0.0, 0.0], [0.0, 8.716, 0.0], [-3.245, -0.224, 40.227]], "species": ["Rh", "Rh", "Rh", "Te", "Te", "Te", "Te", "Te", "Te", "Te", "Te", "Te", "Rh", "Rh", "Rh", "Al", "Al", "Al", "Al", "Sb", "Sb", "Sb", "Sb", "Ga", "Ga", "Ga", "Ga", "Sb", "Sb", "Sb", "Sb", "Al", "Al", "Al", "Al", "Sb", "Sb", "Sb", "Sb", "Ga", "Ga", "Ga", "Ga", "Sb", "Sb", "Sb", "Sb", "Al", "Al", "Al", "Al", "Sb", "Sb", "Sb", "Sb", "Ga", "Ga", "Ga", "Ga", "Sb", "Sb", "Sb", "Sb", "Al", "Al", "Al", "Al", "Sb", "Sb", "Sb", "Sb", "Ga", "Ga", "Ga", "Ga", "Sb", "Sb", "Sb", "Sb", "Al", "Al", "Al", "Al", "Rh", "Rh", "Rh", "Te", "Te", "Te", "Te", "Te", "Te", "Te", "Te", "Te", "Rh", "Rh", "Rh", "Te", "Te", "Te", "Te", "Te", "Te", "Rh", "Rh", "Rh", "Te", "Te", "Te", "Te", "Te", "Te"], "cartesian_positions_angstrom": [[8.351, 4.588, -15.604], [2.548, 1.71, -15.64], [5.469, 7.508, -15.682], [2.305, 4.357, -15.327], [5.19, 1.459, -15.538], [8.05, 7.186, -15.369], [8.397, 4.533, -12.951], [5.023, 4.191, -12.57], [2.609, 1.638, -12.924], [1.981, 7.093, -12.739], [5.311, 7.618, -13.032], [7.856, 1.103, -12.784], [2.329, 4.388, -12.578], [5.257, 1.494, -12.839], [8.028, 7.191, -12.702], [6.483, 6.055, -11.02], [6.365, 2.432, -10.798], [2.122, 2.976, -10.591], [2.243, 5.815, -10.49], [4.263, 2.157, -9.167], [8.651, 6.52, -9.31], [8.61, 2.296, -9.266], [4.468, 6.492, -9.216], [-0.016, 0.028, -7.756], [-0.041, 4.409, -7.657], [4.355, -0.043, -7.678], [4.392, 4.342, -7.653], [6.537, 8.716, -6.152], [6.537, 4.358, -6.152], [2.179, 0.0, -6.152], [2.179, 4.358, -6.152], [6.537, 6.537, -4.608], [6.537, 2.179, -4.608], [2.179, 6.537, -4.608], [2.179, 2.179, -4.608], [8.716, 6.537, -3.064], [0.0, 2.179, -3.064], [4.358, 6.537, -3.064], [4.358, 2.179, -3.064], [0.0, 0.0, -1.532], [0.0, 4.358, -1.532], [4.358, 0.0, -1.532], [4.358, 4.358, -1.532], [6.537, 8.716, 0.0], [6.537, 4.358, 0.0], [2.179, 0.0, 0.0], [2.179, 4.358, 0.0], [6.537, 6.537, 1.544], [6.537, 2.179, 1.544], [2.179, 6.537, 1.544], [2.179, 2.179, 1.544], [8.716, 6.537, 3.088], [0.0, 2.179, 3.088], [4.358, 6.537, 3.088], [4.358, 2.179, 3.088], [0.0, 0.0, 4.62], [0.0, 4.358, 4.62], [4.358, 0.0, 4.62], [4.358, 4.358, 4.62], [6.537, 8.716, 6.152], [6.537, 4.358, 6.152], [2.179, 0.0, 6.152], [2.179, 4.358, 6.152], [6.505, 6.541, 7.685], [6.524, 2.18, 7.714], [2.219, 6.536, 7.677], [2.179, 2.186, 7.724], [0.01, 6.565, 9.128], [-0.015, 2.172, 9.259], [4.356, 6.547, 9.288], [4.358, 2.224, 9.313], [0.051, 8.653, 10.739], [8.653, 4.442, 10.672], [4.386, 8.734, 10.817], [4.338, 4.406, 10.896], [6.613, 8.626, 12.29], [2.029, 4.44, 12.299], [2.205, 8.716, 12.362], [6.579, 4.47, 12.386], [7.274, 2.15, 13.545], [1.374, 2.222, 13.638], [1.664, 6.547, 13.959], [7.147, 6.634, 14.07], [5.918, 5.128, 15.715], [2.83, 7.893, 15.818], [8.697, 2.115, 15.654], [3.283, 5.278, 15.8], [5.456, 7.819, 16.032], [5.992, 2.452, 15.788], [2.721, 1.832, 15.996], [0.143, 8.183, 15.741], [8.573, 4.767, 15.982], [5.905, 5.126, 18.389], [2.903, 7.95, 18.497], [0.01, 2.164, 18.406], [5.56, 7.71, 18.685], [2.656, 1.879, 18.7], [8.506, 4.836, 18.653], [8.225, 7.493, 18.969], [2.416, 4.514, 18.999], [5.309, 1.644, 19.037], [8.543, 4.892, 21.307], [2.708, 1.97, 21.362], [5.616, 7.77, 21.352], [8.258, 7.535, 21.606], [2.47, 4.603, 21.64], [5.329, 1.68, 21.66], [7.967, 1.45, 21.939], [2.172, 7.224, 21.883], [5.104, 4.328, 21.944], [8.284, 7.551, 24.215], [2.451, 4.623, 24.282], [5.393, 1.735, 24.316]]}}, {"contact_face": "(10-10)", "contact_strains_percent": [5.8, -1.0], "area_angstrom2": 114.0, "formula": "Al31Ga25Rh16Sb48Te37", "electron_barrier_eV": 0.53, "hole_barrier_eV": 0.32, "interface_energy_J_per_m2": 0.44, "k_mesh": [4, 2, 1], "largest_force_eV_per_angstrom": 0.099, "relaxation_settled": true, "thickest_mixed_layer_angstrom": 1.9, "contact_atoms": 53, "contact_atoms_over_3.6_angstrom_from_the_semiconductors": 30, "structure_from_the_learned_potential": {"lattice_angstrom": [[4.358, 8.716, 0.0], [-8.716, 8.716, 0.0], [-2.522, -0.165, 38.759]], "species": ["Rh", "Rh", "Rh", "Rh", "Rh", "Te", "Te", "Te", "Al", "Te", "Te", "Te", "Te", "Te", "Rh", "Al", "Al", "Al", "Al", "Al", "Al", "Sb", "Sb", "Sb", "Sb", "Sb", "Sb", "Ga", "Ga", "Ga", "Ga", "Ga", "Ga", "Sb", "Sb", "Sb", "Sb", "Sb", "Sb", "Al", "Al", "Al", "Al", "Al", "Al", "Sb", "Sb", "Sb", "Sb", "Sb", "Sb", "Ga", "Ga", "Ga", "Ga", "Ga", "Ga", "Sb", "Sb", "Sb", "Sb", "Sb", "Sb", "Al", "Al", "Al", "Al", "Al", "Al", "Sb", "Sb", "Sb", "Sb", "Sb", "Sb", "Ga", "Ga", "Ga", "Ga", "Ga", "Ga", "Sb", "Sb", "Sb", "Sb", "Sb", "Sb", "Al", "Al", "Al", "Al", "Al", "Al", "Sb", "Sb", "Sb", "Sb", "Sb", "Sb", "Ga", "Ga", "Ga", "Ga", "Ga", "Ga", "Sb", "Sb", "Sb", "Sb", "Sb", "Sb", "Al", "Al", "Al", "Al", "Al", "Al", "Te", "Te", "Te", "Te", "Ga", "Te", "Te", "Te", "Te", "Te", "Rh", "Rh", "Rh", "Rh", "Rh", "Te", "Te", "Te", "Te", "Te", "Te", "Te", "Te", "Te", "Te", "Rh", "Rh", "Rh", "Rh", "Rh", "Te", "Te", "Te", "Te", "Te", "Te", "Te", "Te", "Te", "Te"], "cartesian_positions_angstrom": [[-3.342, 7.199, -14.642], [-2.483, 14.224, -14.748], [-5.955, 12.329, -14.554], [-0.782, 2.013, -14.21], [-0.216, 9.098, -14.136], [-3.503, 12.118, -13.491], [-6.992, 10.12, -13.307], [-4.538, 5.085, -13.404], [-0.951, 11.106, -13.124], [2.003, 8.923, -12.478], [-3.287, 15.694, -12.685], [-2.289, 8.366, -12.41], [-1.6, 4.148, -12.232], [2.216, 4.749, -12.11], [-3.772, 13.435, -11.221], [-1.582, 14.47, -11.155], [-6.694, 11.14, -10.872], [-2.19, 11.595, -10.833], [-1.985, 6.361, -10.757], [2.113, 10.885, -10.677], [2.232, 6.922, -10.648], [-4.424, 10.955, -9.402], [-4.231, 6.492, -9.277], [-0.099, 10.954, -9.218], [-0.034, 2.138, -9.211], [-4.297, 15.222, -9.21], [0.069, 6.595, -9.154], [-4.35, 4.377, -7.67], [-4.357, 8.741, -7.762], [-4.406, 13.051, -7.702], [0.049, -0.011, -7.683], [0.012, 4.348, -7.688], [-0.023, 8.773, -7.671], [-2.179, 13.075, -6.152], [-6.537, 8.716, -6.152], [2.179, 4.358, -6.152], [2.179, 8.716, -6.152], [-2.179, 4.358, -6.152], [-2.179, 8.716, -6.152], [-2.179, 10.896, -4.608], [-6.537, 6.537, -4.608], [-6.537, 10.896, -4.608], [2.179, 6.537, -4.608], [-2.179, 2.179, -4.608], [-2.179, 6.537, -4.608], [0.0, 10.896, -3.064], [-4.358, 6.537, -3.064], [-4.358, 10.896, -3.064], [-4.358, 15.254, -3.064], [0.0, 2.179, -3.064], [0.0, 6.537, -3.064], [-4.358, 4.358, -1.532], [-4.358, 8.716, -1.532], [-4.358, 13.075, -1.532], [0.0, 0.0, -1.532], [0.0, 4.358, -1.532], [0.0, 8.716, -1.532], [-2.179, 13.075, 0.0], [-6.537, 8.716, 0.0], [2.179, 4.358, 0.0], [2.179, 8.716, 0.0], [-2.179, 4.358, 0.0], [-2.179, 8.716, 0.0], [-2.179, 10.896, 1.544], [-6.537, 6.537, 1.544], [-6.537, 10.896, 1.544], [2.179, 6.537, 1.544], [-2.179, 2.179, 1.544], [-2.179, 6.537, 1.544], [0.0, 10.896, 3.088], [-4.358, 6.537, 3.088], [-4.358, 10.896, 3.088], [-4.358, 15.254, 3.088], [0.0, 2.179, 3.088], [0.0, 6.537, 3.088], [-4.358, 4.358, 4.62], [-4.358, 8.716, 4.62], [-4.358, 13.075, 4.62], [0.0, 0.0, 4.62], [0.0, 4.358, 4.62], [0.0, 8.716, 4.62], [-2.179, 13.075, 6.152], [-6.537, 8.716, 6.152], [2.179, 4.358, 6.152], [2.179, 8.716, 6.152], [-2.179, 4.358, 6.152], [-2.179, 8.716, 6.152], [-2.16, 10.89, 7.684], [-6.54, 6.542, 7.697], [-6.61, 10.889, 7.669], [2.197, 6.548, 7.696], [-2.181, 2.171, 7.702], [-2.156, 6.542, 7.68], [-4.401, 10.887, 9.123], [-4.333, 6.476, 9.206], [0.014, 6.609, 9.243], [-4.355, 15.304, 9.263], [0.008, 10.821, 9.261], [-0.026, 2.167, 9.288], [-4.388, 8.714, 10.624], [-4.352, 13.038, 10.658], [0.025, 4.423, 10.714], [0.056, 13.003, 10.753], [4.271, 8.73, 10.914], [-0.024, 8.704, 10.93], [-2.189, 12.946, 12.19], [2.227, 4.486, 12.223], [-2.1, 4.32, 12.289], [-6.472, 8.686, 12.259], [-2.344, 8.75, 12.31], [2.102, 8.735, 12.616], [-6.403, 10.989, 13.625], [-2.638, 6.509, 13.709], [-2.266, 15.125, 13.68], [-2.161, 10.883, 13.947], [-1.744, 2.314, 14.054], [2.471, 6.42, 14.109], [-4.672, 5.514, 15.165], [0.491, 1.566, 15.281], [-4.413, 11.476, 15.308], [-1.074, 6.902, 15.694], [1.366, 8.127, 15.991], [-4.031, 15.38, 15.608], [-4.395, 8.601, 16.01], [-2.197, 3.428, 16.45], [-1.152, 10.628, 16.427], [1.537, 5.224, 16.414], [-4.722, 13.306, 17.227], [1.155, 9.977, 17.577], [0.219, 3.07, 17.462], [-2.257, 8.428, 17.526], [-5.552, 6.698, 17.465], [-2.374, 13.282, 18.506], [-0.879, 1.03, 18.778], [-3.34, 6.363, 18.764], [-6.056, 11.462, 18.601], [-0.017, 8.045, 18.978], [0.473, 11.424, 19.766], [-6.33, 7.989, 19.556], [-0.381, 4.411, 19.661], [-2.943, 9.794, 19.7], [-5.362, 14.766, 19.372], [-4.032, 7.695, 20.913], [-6.674, 12.873, 20.744], [-0.687, 9.456, 21.107], [-3.092, 14.585, 20.721], [-1.559, 2.387, 20.971], [-5.183, 5.596, 22.07], [-7.856, 10.869, 22.038], [-1.847, 7.468, 22.44], [-4.312, 12.569, 21.916], [1.62, 9.176, 22.402], [-2.155, 3.738, 23.167], [-4.796, 9.101, 23.013], [1.286, 5.538, 22.892], [-1.289, 10.767, 23.321], [-3.762, 16.042, 22.855]]}, "structure_relaxed_in_r2scan": {"lattice_angstrom": [[4.358, 8.716, 0.0], [-8.716, 8.716, 0.0], [-2.529, -0.144, 38.783]], "species": ["Rh", "Rh", "Rh", "Rh", "Rh", "Te", "Te", "Te", "Al", "Te", "Te", "Te", "Te", "Te", "Rh", "Al", "Al", "Al", "Al", "Al", "Al", "Sb", "Sb", "Sb", "Sb", "Sb", "Sb", "Ga", "Ga", "Ga", "Ga", "Ga", "Ga", "Sb", "Sb", "Sb", "Sb", "Sb", "Sb", "Al", "Al", "Al", "Al", "Al", "Al", "Sb", "Sb", "Sb", "Sb", "Sb", "Sb", "Ga", "Ga", "Ga", "Ga", "Ga", "Ga", "Sb", "Sb", "Sb", "Sb", "Sb", "Sb", "Al", "Al", "Al", "Al", "Al", "Al", "Sb", "Sb", "Sb", "Sb", "Sb", "Sb", "Ga", "Ga", "Ga", "Ga", "Ga", "Ga", "Sb", "Sb", "Sb", "Sb", "Sb", "Sb", "Al", "Al", "Al", "Al", "Al", "Al", "Sb", "Sb", "Sb", "Sb", "Sb", "Sb", "Ga", "Ga", "Ga", "Ga", "Ga", "Ga", "Sb", "Sb", "Sb", "Sb", "Sb", "Sb", "Al", "Al", "Al", "Al", "Al", "Al", "Te", "Te", "Te", "Te", "Ga", "Te", "Te", "Te", "Te", "Te", "Rh", "Rh", "Rh", "Rh", "Rh", "Te", "Te", "Te", "Te", "Te", "Te", "Te", "Te", "Te", "Te", "Rh", "Rh", "Rh", "Rh", "Rh", "Te", "Te", "Te", "Te", "Te", "Te", "Te", "Te", "Te", "Te"], "cartesian_positions_angstrom": [[-3.331, 7.207, -14.61], [-2.461, 14.154, -14.681], [-5.955, 12.275, -14.566], [-0.78, 1.977, -14.207], [-0.238, 9.094, -14.12], [-3.518, 12.047, -13.469], [-7.016, 10.106, -13.3], [-4.505, 5.116, -13.371], [-0.908, 11.14, -13.165], [1.989, 8.936, -12.48], [-3.268, 15.673, -12.675], [-2.299, 8.392, -12.415], [-1.511, 4.169, -12.2], [2.305, 4.758, -12.115], [-3.767, 13.411, -11.228], [-1.57, 14.456, -11.128], [-6.709, 11.146, -10.854], [-2.16, 11.629, -10.789], [-2.018, 6.373, -10.76], [2.118, 10.902, -10.685], [2.191, 6.93, -10.637], [-4.427, 10.943, -9.391], [-4.24, 6.509, -9.253], [-0.089, 10.961, -9.204], [-0.048, 2.135, -9.184], [-4.331, 15.211, -9.216], [0.032, 6.601, -9.148], [-4.347, 4.399, -7.657], [-4.352, 8.754, -7.756], [-4.41, 13.041, -7.701], [0.05, -0.024, -7.674], [0.01, 4.356, -7.679], [-0.024, 8.77, -7.661], [-2.179, 13.075, -6.152], [-6.537, 8.716, -6.152], [2.179, 4.358, -6.152], [2.179, 8.716, -6.152], [-2.179, 4.358, -6.152], [-2.179, 8.716, -6.152], [-2.179, 10.896, -4.608], [-6.537, 6.537, -4.608], [-6.537, 10.896, -4.608], [2.179, 6.537, -4.608], [-2.179, 2.179, -4.608], [-2.179, 6.537, -4.608], [0.0, 10.896, -3.064], [-4.358, 6.537, -3.064], [-4.358, 10.896, -3.064], [-4.358, 15.254, -3.064], [0.0, 2.179, -3.064], [0.0, 6.537, -3.064], [-4.358, 4.358, -1.532], [-4.358, 8.716, -1.532], [-4.358, 13.075, -1.532], [0.0, 0.0, -1.532], [0.0, 4.358, -1.532], [0.0, 8.716, -1.532], [-2.179, 13.075, 0.0], [-6.537, 8.716, 0.0], [2.179, 4.358, 0.0], [2.179, 8.716, 0.0], [-2.179, 4.358, 0.0], [-2.179, 8.716, 0.0], [-2.179, 10.896, 1.544], [-6.537, 6.537, 1.544], [-6.537, 10.896, 1.544], [2.179, 6.537, 1.544], [-2.179, 2.179, 1.544], [-2.179, 6.537, 1.544], [0.0, 10.896, 3.088], [-4.358, 6.537, 3.088], [-4.358, 10.896, 3.088], [-4.358, 15.254, 3.088], [0.0, 2.179, 3.088], [0.0, 6.537, 3.088], [-4.358, 4.358, 4.62], [-4.358, 8.716, 4.62], [-4.358, 13.075, 4.62], [0.0, 0.0, 4.62], [0.0, 4.358, 4.62], [0.0, 8.716, 4.62], [-2.179, 13.075, 6.152], [-6.537, 8.716, 6.152], [2.179, 4.358, 6.152], [2.179, 8.716, 6.152], [-2.179, 4.358, 6.152], [-2.179, 8.716, 6.152], [-2.164, 10.889, 7.689], [-6.539, 6.543, 7.702], [-6.608, 10.888, 7.673], [2.194, 6.546, 7.705], [-2.183, 2.171, 7.711], [-2.159, 6.541, 7.686], [-4.405, 10.887, 9.125], [-4.335, 6.477, 9.211], [0.011, 6.6, 9.249], [-4.355, 15.301, 9.274], [0.003, 10.823, 9.268], [-0.026, 2.165, 9.298], [-4.391, 8.716, 10.617], [-4.367, 13.031, 10.659], [0.002, 4.419, 10.725], [0.049, 13.007, 10.753], [4.283, 8.727, 10.918], [-0.025, 8.697, 10.924], [-2.198, 12.937, 12.179], [2.212, 4.476, 12.217], [-2.127, 4.334, 12.301], [-6.466, 8.675, 12.254], [-2.347, 8.744, 12.286], [2.106, 8.73, 12.611], [-6.385, 10.974, 13.621], [-2.68, 6.534, 13.717], [-2.243, 15.112, 13.682], [-2.17, 10.872, 13.934], [-1.733, 2.307, 14.058], [2.455, 6.409, 14.108], [-4.672, 5.454, 15.173], [0.501, 1.567, 15.287], [-4.404, 11.513, 15.296], [-1.072, 6.891, 15.675], [1.367, 8.166, 16.052], [-4.046, 15.4, 15.589], [-4.379, 8.603, 16.026], [-2.137, 3.482, 16.446], [-1.144, 10.617, 16.402], [1.534, 5.24, 16.438], [-4.734, 13.353, 17.216], [1.177, 10.066, 17.561], [0.248, 3.082, 17.444], [-2.215, 8.421, 17.52], [-5.517, 6.679, 17.42], [-2.377, 13.3, 18.489], [-0.876, 1.061, 18.772], [-3.339, 6.394, 18.759], [-6.024, 11.458, 18.612], [0.005, 8.105, 18.972], [0.474, 11.431, 19.771], [-6.319, 7.942, 19.536], [-0.357, 4.387, 19.672], [-2.929, 9.785, 19.682], [-5.368, 14.751, 19.402], [-4.021, 7.707, 20.912], [-6.667, 12.837, 20.754], [-0.687, 9.476, 21.119], [-3.101, 14.579, 20.711], [-1.556, 2.37, 20.986], [-5.208, 5.654, 22.099], [-7.865, 10.862, 22.057], [-1.872, 7.517, 22.462], [-4.312, 12.59, 21.944], [1.609, 9.176, 22.416], [-2.157, 3.709, 23.17], [-4.8, 9.115, 23.014], [1.313, 5.482, 22.909], [-1.296, 10.789, 23.345], [-3.754, 15.971, 22.879]]}}], "notes_on_the_results": {"notes": ["in 1 of its 2 cells the two crystals have mixed, so the interface isn't abrupt: the barrier there is that of the mixed layer found, and not of the contact's own crystal and face, and the interface energy includes the heat of that reaction, as far as this thin cell and short search let it go", "the search could add or remove atoms at the chemical potentials given, as if from a reservoir, and the interface energy includes what that gained; had the two crystals been their only source, with pure elements left over or the alloy's proportions shifted, the same cells would give 0.59 J/m², or less if those elements reacted in turn", "along (001) this ordered alloy is a stack of pure planes, and the search tried only three of each face's four endings, so which parent compound's layer meets the contact, and a surplus of up to a plane, may come from that limit or from only a slight preference"]}, "run_times": ["structure search with the learned potential PET-MAD, 3 runs (107 to 157 atoms): 445 to 639 s each on 16 vCPUs (AMD EPYC, Intel Xeon).", "r²SCAN relaxation in our DFT code, 2 runs (113 to 157 atoms): 142 to 310 s each on 16 vCPUs (AMD EPYC).", "r²SCAN single point in our DFT code (113 atoms): 1,273 s on 16 vCPUs (Intel Xeon).", "r²SCAN single point in our DFT code (157 atoms): 119 s on 60 vCPUs (AMD EPYC)."]}